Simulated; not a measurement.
{"formula": "CaMoF6", "space_group": "R-3", "property": "orbital make-up of the electronic states", "method": {"name": "r²SCAN+U (U = 2.7 eV on Mo), with Löwdin's projections of the states", "program": "our DFT code", "known_error": "In our tests on eleven compounds of Cr to Ni, VASP's U, which acts on other orbitals than our DFT code's, gave the d states 1 to 9 points more of the valence edge, in one made the lowest empty state another band's, and moved the d states' centre up by up to 0.4 eV and the anion's p down by up to 0.6 in the five where those were compared, while another choice of orbitals often changes a share by 10 to 60% of itself."}, "notes": ["Our DFT code projects the states on free atoms' orbitals, made orthogonal by Löwdin's method, and our own script averages over energy, so counts and shares are approximate.", "A shell's centre is the mean energy of the middle 80% of its filled states, over all its element's atoms, and its marks are the means around their 10% and 90% points. Its count includes its share of the bonds, so a formally empty shell has one too.", "What a shell has below the lowest energy that is counted, as in the 2s bands of N, O and F, is left out, so its count can be short.", "Energies are from the valence-band top, and states are counted down to −12 eV. A shell may have gaps between its marks, so its centre is a mean and needn't be a level. Weight in a distant band can pull a mark far out, and the centre too.", "The U lowers the filled states of the shell that it acts on and raises the empty ones, so these figures depend on its size.", "The shares of the highest filled and the lowest empty state are means over any states that are degenerate with them. Those within 0.3 eV can differ, since a flatter band nearby can outweigh that state.", "The rest of the states lies in shells that aren't named, such as most elements' outer s, or in no orbital, as between the atoms. Most metals' empty p shells aren't projected on, so their neighbours' counts and shares take in part of that weight.", "The empty d shell of Ca is projected on for the shares, and not for the counts.", "The d shell of Ca is wide enough to take in part of the neighbours' states, so its weight in the filled states can be too high.", "The remaining notes are on the crystal's structure and ground state.", "The gap in r²SCAN+U may be too narrow, but a U on Mo or W can also open a gap in a crystal that is really a metal.", "r²SCAN+U can choose the wrong magnetic order, or give one to a crystal that really has none."], "caution": "The crystal's structure or ground state is in some doubt; see the notes after the results.", "values": {"filled_shells": {"Mo 4d": {"electrons_per_atom": 3.4, "centre_eV": -3.82, "lower_mark_eV": -6.2, "upper_mark_eV": 0.0}, "F 2p": {"electrons_per_atom": 5.6, "centre_eV": -4.17, "lower_mark_eV": -5.8, "upper_mark_eV": -3.2}}, "shares_within_0.3_eV_of_the_valence_band_top_percent": {"Mo 4d": 59, "F 2p": 37, "Ca 3d": 1, "the rest": 3}, "shares_within_0.3_eV_of_the_conduction_band_bottom_percent": {"Mo 4d": 75, "F 2p": 20, "Ca 3d": 1, "the rest": 4}, "shares_of_the_highest_filled_state_percent": {"Mo 4d": 59, "F 2p": 39, "the rest": 3}, "shares_of_the_lowest_empty_state_percent": {"Mo 4d": 75, "F 2p": 17, "Ca 3d": 3, "the rest": 4}, "other_spins_edge_below_the_valence_band_top_eV": 3.08, "other_spins_edge_above_the_conduction_band_bottom_eV": 1.13, "top_and_bottom_have_opposite_spins": false}, "structure": {"cell": {"a": 5.478, "c": 15.049}, "sites": [["Ca", "3a", 0, 0, 0], ["Mo", "3b", 0, 0, 0.5], ["F", "18f", 0.0274, 0.4022, 0.2448]], "relaxed_in": "r²SCAN+U (U = 2.7 eV on Mo)", "starting_structure": "a calculated one from the Materials Project"}, "ground_state": {"method": "r²SCAN+U", "program": "our DFT code", "energy_above_hull_meV_per_atom": 0, "magnetic_order": "ferromagnetic", "kind_of_order_is_decided_in_this_method": false}, "notes_on_the_results": {"notes": ["The remaining notes are on the crystal's structure and ground state.", "The magnetic order is undecided, since the lowest states are too close to rank with confidence.", "The gap depends on the order: in r²SCAN+U and on the same k-points, another state, with opposed spins and no net moment, has a gap that is 0.09 eV wider.", "The electrons with a U may settle in several states, and this is the lowest that a search found in this cell."]}, "run_times": {"this_property": ["Our DFT code, r²SCAN+U single point with density of states, 2 runs (8 atoms, 6×6×6 k-mesh, 12×12×12 k-mesh for the density of states, spin-polarised): 17 s each on 16 vCPUs (AMD EPYC).", "Of these, the runs added for the analysis of the shells (methods run: r²SCAN+U) used 4.5 vCPU-minutes.", "Of these, the runs added for the analysis of the band edges (methods run: r²SCAN+U) used 4.5 vCPU-minutes.", "A calculation may also rest on runs that weren't added for it."]}}